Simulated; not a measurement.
{"series": "In in place of Zn at the dislocations of ZnO", "what_changes": "the dislocation", "about": "These values are gathered from the members' own records, and the series may have further members that aren't given here. A pair of members is compared in the methods that have both. The methods disagree on it if two put it in opposite orders, each by more than any stated margin, and it's otherwise too close to tell if one is within that margin. Signs are counted likewise. A percentage is null where the mean size is within the margin. Agreement between methods doesn't show that they're right.", "quantities": [{"quantity": "the binding energy at the best place found, with the Fermi level at mid-gap unless a note says otherwise, in eV (positive for attraction)", "methods_and_checks": ["Plane-wave PAW DFT, on periodic arrays of dislocations 1 to 4 nm apart. r²SCAN relaxed the structures, and the other methods are single points. This kind of calculation missed its small check against measurements. In Si, r²SCAN binds neutral O 44% and neutral B 90% more strongly than measured, and neutral Au 53% more weakly, though measurements average over sites. A weaker check of sites, mostly against images of nitride alloys, passed with 9 of 10: in eight cases in GaN, AlN and diamond (four from one experiment) r²SCAN puts the solute on the observed side of the core, as its size alone would, and in GaN it picks the dislocation that gathers more Al, but not the one that gathers more Mg. Binding energies in other hosts, and the charge levels, are unchecked."], "members": [{"member": "perfect basal screw dislocation (shuffle set)", "note": "Its charge is +1 at the core and +1 in the perfect crystal.", "r²SCAN": 0.33, "HSE06": 0.33, "dielectric-dependent r²SCAN hybrid": 0.34}, {"member": "threading edge (a-type) dislocation (8 ring)", "note": "Its charge is +1 at the core and +1 in the perfect crystal.", "r²SCAN": 0.9, "HSE06": 0.89, "dielectric-dependent r²SCAN hybrid": 0.93}, {"member": "threading screw (c-type) dislocation", "note": "Its charge is +1 at the core and +1 in the perfect crystal.", "r²SCAN": 0.9, "HSE06": 0.83, "dielectric-dependent r²SCAN hybrid": 0.84}, {"member": "threading mixed (a+c) dislocation", "note": "Its charge is +1 at the core and +1 in the perfect crystal. Its record lists doubts.", "r²SCAN": 0.73, "HSE06": 0.73, "dielectric-dependent r²SCAN hybrid": 0.76}], "agreement": {"margin": 0.03, "all methods": {"on_each_member's_sign": {"agree": 4, "disagree": 0}, "on_each_pair's_order": {"agree": 5, "disagree": 0, "too_close_to_tell": 1}}, "HSE06 against r²SCAN": {"on_each_member's_sign": {"agree": 4, "disagree": 0}, "on_each_pair's_order": {"agree": 5, "disagree": 0, "too_close_to_tell": 1}, "mean_difference": -0.02, "mean_absolute_difference_as_percent_of_the_mean_size": 2.8, "mean_absolute_difference_in_changes_between_members_as_percent_of_their_mean_size": 11.7}, "dielectric-dependent r²SCAN hybrid against r²SCAN": {"on_each_member's_sign": {"agree": 4, "disagree": 0}, "on_each_pair's_order": {"agree": 5, "disagree": 0, "too_close_to_tell": 1}, "mean_difference": 0.0025, "mean_absolute_difference_as_percent_of_the_mean_size": 4.5, "mean_absolute_difference_in_changes_between_members_as_percent_of_their_mean_size": 15.4}}}]}